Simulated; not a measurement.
{"step": "Al(CH3CH(CH2)CH3)F* → AlF* + CH3CH(CH2)CH3*", "abbreviations": {"CH3CH(CH2)CH3": "isobutyl, C4H9"}, "face": "Ni₂Al₃(10-11)", "about": "Part of a network of reactions for the thermal atomic layer deposition of Ni2Al3 on itself. The slab was cut from the crystal at rev-vdW-DF2's lattice (a = 4.023, c = 4.895 Å), and is 8.5 Å thick, with its lowest 56% of atoms held and Al outermost. In rev-vdW-DF2 it had the lowest surface energy of 27 endings of 9 low-index faces that aren't polar, each in its smallest cell, at chemical potentials midway between those of the film's equilibria with its two neighbouring solids. In rev-vdW-DF2's tests of this slab with Cl, CO and an adatom, a finer k-mesh than the energies' moved an energy of adsorption by up to 0.01 eV (0.9%), a wider cell (where the site was the same) by 0.01 eV (0.9%), and more held layers by 0.04 eV (2.9%), where the percentages are of those energies' mean size.", "method": "Plane-wave PAW DFT in our DFT code. rev-vdW-DF2 made the structures and vibrations, from starts that learned potentials proposed, and r²SCAN+rVV10, optB88-vdW and RPBE are single points on those structures. optB88-vdW is close kin to rev-vdW-DF2, so their agreement shows little, and RPBE has no dispersion, so it binds large fragments too weakly. A star marks what is adsorbed. Each fragment is alone in its cell on a clean face, where a film that grows is crowded and rough. Energies are electronic, with no zero-point energy unless they say so. The slab is Al60Ni30, with its lowest 50 atoms held, in a cell of 1.21 nm² by 27.5 Å, with a dipole correction. Its k-mesh is 2×2 shifted for structures and 3×3 for energies, which are extrapolated from a Gaussian smearing of 0.2 eV. Each energy had a search for lower electronic states. rev-vdW-DF2's also tested for a magnet, and the other methods have spin only where it found one. Wavenumbers are with the slab held still, so by the reduced mass the stretch of a bond to one of its atoms is too low, by up to about half where that atom is much the lighter. Reactants and products are each at their lowest found, and apart, from runs that aren't among those timed here. Atoms count as bonded within 1.22 times the sum of their covalent radii plus 0.1 Å, and hollows of different stacking aren't told apart.", "search": "The learned potential PET-MAD began 18 scans and 40 guesses with the bonds half made, and refined the lowest, which it also tried at 24 other places. Another learned potential climbed from 32 copies of the lowest tops. DFT tried 4 of the lowest paths, and a lower one may exist. Moves between sites and conformers are taken to be faster than the step. One calculator jumped between all these structures, which is the likely cause of any warning on its trajectory's energy.", "known_errors": ["Against 15 barriers of small molecules on Ru, Rh, Ir and NiAl, derived from measurements (three are those of functionals that match molecular beams, one of them RPBE), the mean absolute error was 0.41 eV (46% of the mean size) in rev-vdW-DF2, 0.50 (55%) in r²SCAN+rVV10, 0.35 (39%) in optB88-vdW and 0.16 (18%) in RPBE. On average rev-vdW-DF2 put the 7 from the gas 0.56 eV (77%) too low, the 5 splittings on the surface 0.29 eV (31%) too low and the 3 recombinations 0.28 eV (22%) too high. In rev-vdW-DF2, 29 differences between them of over 0.2 eV (0.87 on average) were 58% off, and 86% had the right sign. So rev-vdW-DF2 missed our pass mark (0.2 eV and 25%, with differences under 50% off and 85% right in sign). RPBE met it. Trends between faces are barely tested. No measured case had a halogen, a precursor or a large ligand, or was on Mo or a silicide.", "In all 26 whole reactions that were checked against tabulated enthalpies (of metal halides, carbonyls and RuO₄), all four methods put the way from the gaseous precursor to the film too far uphill, by a mean 1.6 to 1.9 eV a molecule (47% to 57% of the mean size). Their spread doesn't show this error, and how it's shared among the steps is unknown.", "A random 162 steps were searched again on PET-MAD alone, about three times as hard and from another seed. In rev-vdW-DF2 its top was over 0.1 eV lower (about 14% of a typical barrier) in 24, and that much higher in 11. Only 10 of the lower ones were converged saddles that lead to the products, and those were at most 0.5 eV lower.", "As a test of the program alone, VASP made r²SCAN+rVV10 single points on the same structures for 1099 steps of smaller fragments without spin. Its barriers differed from our DFT code's by a mean 0.004 eV (0.6% of their mean size), and by at most 0.03."], "outcome": "The top is a saddle that was converged on DFT's forces, with a negative curvature along its mode. DFT relaxations from its two sides gave the structures before and after it. Those could stop at 0.05 eV/Å, so either may be a shelf and no true minimum.", "top_above_the_reactants_eV": {"r²SCAN+rVV10": 0.85, "optB88-vdW": 0.72, "RPBE": 0.72}, "reaction_energy_eV": {"rev-vdW-DF2": -0.32, "r²SCAN+rVV10": -0.22, "optB88-vdW": -0.31, "RPBE": -0.41, "range": "0.19 eV, 60% of their mean size (0.10 eV without RPBE)", "signs": "agree"}, "rates": {"about": "By transition-state theory, at kT/h over the highest in free energy of the top and the two sides, with no tunnelling, diffusion or count of equivalent paths. Where two fragments meet, a constant is per site, and is to be multiplied by both coverages. The adsorbate's atoms vibrate harmonically on a rigid slab, with imaginary modes and those under 50 cm⁻¹ raised to that, which understates the entropy of what is loosely bound.", "°C": [200, 300, 400], "forward": {"rev-vdW-DF2_zero_point_change_to_the_top_eV": -0.03, "rev-vdW-DF2_prefactor_over_the_top_at_300_°C_per_s": "3.7e+12", "log10_rate_constant_per_s": {"rev-vdW-DF2": [5.4, 6.6, 7.5], "r²SCAN+rVV10": [3.8, 5.3, 6.4], "optB88-vdW": [5.1, 6.4, 7.4], "RPBE": [5.2, 6.5, 7.4], "range": [1.6, 1.3, 1.1], "range_without_RPBE": [1.6, 1.3, 1.1]}}, "backward": {"rev-vdW-DF2_zero_point_change_to_the_top_eV": 0.0, "rev-vdW-DF2_prefactor_over_the_top_at_300_°C_per_s": "1.6e+12", "log10_rate_constant_per_s": {"rev-vdW-DF2": [1.3, 3.2, 4.6], "r²SCAN+rVV10": [0.8, 2.8, 4.2], "optB88-vdW": [1.1, 3.1, 4.4], "RPBE": [0.2, 2.3, 3.8], "range": [1.1, 0.9, 0.8], "range_without_RPBE": [0.5, 0.4, 0.4]}}}, "in_rev-vdW-DF2": {"apart": {"Al(CH3CH(CH2)CH3)F*": "Al to 4 Al; F to 1 Al", "AlF*": "Al to 4 Al", "CH3CH(CH2)CH3*": "C to 1 Al"}, "along_the_path": {"before": {"eV_against_the_top_on_the_structures_mesh": -0.13, "parting_Al1–C2_Å": 2.14, "bonded": "Al to 4 Al; C to 1 Al"}, "top": {"eV_against_the_top_on_the_structures_mesh": 0.0, "parting_Al1–C2_Å": 2.62, "bonded": "Al to 2 Al; C to 1 Al"}, "after": {"eV_against_the_top_on_the_structures_mesh": -0.73, "parting_Al1–C2_Å": 4.35, "bonded": "Al to 4 Al; C to 1 Al"}}, "at_the_top": {"bonds_to_the_slab_Å": {"Al1–Al(s)": [2.55, 2.6], "C2–Al(s)": [2.09]}, "own_bonds_Å": {"C2–C5": 1.55, "C5–C7": 1.53, "C5–C11": 1.53, "Al1–F15": 1.68}, "bader_charge_e": -1.05, "bader_charges_e": {"Al1": 0.63, "C2": -0.72, "C5": 0.08, "C7": 0.02, "C11": 0.02, "F15": -0.89}, "work_function_eV": {"clean": 3.87, "with_it": 4.24}, "largest_move_of_a_slab_atom_Å": 0.58, "wavenumbers_cm-1": "71i 42 60 67 85 128 150 165 189 207 223 234 273 376 405 511 541 769 800 894 916 945 957 1035 1137 1145 1172 1275 1322 1340 1364 1391 1413 1430 1442 1453 2742 2846 2872 2892 2929 2960 2992 3000 3020", "structure_Å": "Al1 0.00 0.00 2.17; C2 -0.38 -2.57 2.44; H3 0.00 -3.62 2.48; H4 0.56 -2.05 2.78; C5 -1.45 -2.41 3.54; H6 -1.86 -1.38 3.50; C7 -2.62 -3.37 3.37; H8 -3.19 -3.17 2.44; H9 -3.33 -3.27 4.21; H10 -2.28 -4.42 3.33; C11 -0.82 -2.60 4.93; H12 0.00 -1.89 5.09; H13 -1.56 -2.44 5.73; H14 -0.42 -3.62 5.03; F15 0.15 0.32 3.80; Al(s) 1.33 0.74 0.05; Al(s) -1.48 0.20 0.11; Al(s) -0.72 -2.55 0.38"}}, "run_times": ["a search for a fragment's poses with the learned potential PET-MAD (105 atoms): 972 s on 16 vCPUs (Intel Xeon).", "a search for a step's saddles with the learned potential PET-MAD (105 atoms): 1,574 s on 16 vCPUs (Intel Xeon).", "rev-vdW-DF2 search for a saddle and its ends in our DFT code, with the learned potential PET-MAD choosing the steps, 2 runs (105 atoms): 638 to 1,610 s each on 16 vCPUs (AMD EPYC, Intel Xeon).", "rev-vdW-DF2 relaxation of a slab in our DFT code (90 atoms): 31 s on 16 vCPUs (AMD EPYC).", "rev-vdW-DF2 single point on a slab in our DFT code, with a search for lower electronic states, 3 runs (90 to 105 atoms): 22 to 587 s each on 16 vCPUs (AMD EPYC, Intel Xeon).", "r²SCAN+rVV10 single point on a slab in our DFT code, with a search for lower electronic states, 2 runs (90 to 105 atoms): 209 to 227 s each on 16 vCPUs (Intel Xeon).", "optB88-vdW single point on a slab in our DFT code, with a search for lower electronic states, 2 runs (90 to 105 atoms): 123 to 194 s each on 16 vCPUs (Intel Xeon).", "RPBE single point on a slab in our DFT code, with a search for lower electronic states, 2 runs (90 to 105 atoms): 34 to 205 s each on 16 vCPUs (AMD EPYC, Intel Xeon).", "searches for saddles and their ends with a learned potential, and not DFT (105 atoms): 35 s on one shared H100.", "rev-vdW-DF2 force constants of an adsorbate by finite differences in our DFT code, 3 runs (105 atoms): 411 to 1,234 s each on 16 vCPUs (AMD EPYC, Intel Xeon)."]}